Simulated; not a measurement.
{"formula": "La8CoNiIr2", "space_group": "Cmmm", "property": "relaxed structure and formation energy", "method": {"name": "r²SCAN", "program": "our DFT code", "known_error": "On alloys and other crystals with few anions or none in our tests, it missed measured formation enthalpies by 0.05 eV per atom and volumes by 1.5% on average. Its competing phases and elements may have used any of our builds. Put on one zero, their energies agreed within 0.13 meV per atom in nine of ten, but about one magnetic run in fifty ended in another state."}, "notes": ["A learned potential took the relaxation's first steps, and DFT finished it. No distortion of lower symmetry was looked for, except any that an order of spins or orbitals brings, so the crystal may be unstable against one.", "The values with spin–orbit coupling rest on a further run, with no atom moved. All the others leave it out. In our tests on six compounds, our DFT code and VASP differed by 0.01 eV per atom on average in the coupling's effect on the formation energy.", "The hull is built from a list of measured and predicted phases of these elements, in the same method. Most of those were relaxed by a learned potential and then loosely by DFT, which in a few left the potential's cell as it was.", "In our tests the cohesive energies of 22 transition metals missed by 0.4 eV per atom on average, and a compound carries its elements' errors in proportion.", "The states at the Fermi level are averaged over about 0.1 eV.", "A label such as La1 counts that element's sites, in the structure's order.", "Our list of phases has no other structure of this formula, so none was compared.", "r²SCAN puts the magnetic metals Cr, Fe and Co too low in energy beside many of their compounds, so one that has been made can seem unstable, most of all where that element is among its competing phases. In our tests, the formation energies of CoSb, Co₂P, Zr₂Co, HfCo₂, FeGe, FeSi and Cr₃Si lay about 0.1 to 0.2 eV per atom above measured ones, but those of Pt's alloys with Cr or Fe (CrPt₃, FePt, FePt₃ and Fe₃Pt) lay about as far below."], "values": {"formation_energy_eV_per_atom": -0.365, "energy_above_hull_meV_per_atom": 55, "cohesive_energy_eV_per_atom": 4.95, "band_gap_eV": 0.0, "states_at_fermi_level_per_eV_per_atom": 0.76, "unenhanced_sommerfeld_coefficient_mJ_per_K2_per_mol_of_atoms": 1.79, "density_g_per_cm3": 6.82, "volume_Å3_per_atom": 32.75, "magnetic_order": "none", "formation_energy_with_spin_orbit_eV_per_atom": -0.353, "band_gap_with_spin_orbit_eV": 0.0, "states_at_fermi_level_with_spin_orbit_per_eV_per_atom": 0.76, "dimensions_of_bonding": 3, "is_polar": false, "nearest_neighbours_Å": {"La–Co": 2.69, "La–Ni": 2.78, "La–Ir": 2.81}, "neighbours": {"La1": "2 Ir at 2.83 Å, 1 Co at 3.03 Å and 1 La at 3.78 Å", "La2": "2 Ir at 2.81 Å, 1 Ni at 3.06 Å and 1 La at 3.73 Å", "La3": "1 Co at 2.69 Å, 1 Ni at 2.78 Å, 1 Ir at 2.98 Å and 1 La at 3.49 Å", "Co": "6 La (4 at 2.69 and 2 at 3.03 Å) [octahedron, uneven bonds, angles 81 to 99°]", "Ni": "6 La (4 at 2.78 and 2 at 3.06 Å) [octahedron, angles 78 to 102°]", "Ir": "6 La (2 at 2.81, 2 at 2.83 and 2 at 2.98 Å) [octahedron, angles 83 to 97°]"}, "lowest_mixture_of_other_formulas": [{"formula": "La7Ir3", "space_group": "P6_3mc", "share_of_atoms": 0.556, "formation_energy_eV_per_atom": -0.635, "structure_is_from": "the Materials Project"}, {"formula": "La7Ni3", "space_group": "P6_3mc", "share_of_atoms": 0.278, "formation_energy_eV_per_atom": -0.2, "structure_is_from": "the Materials Project"}, {"formula": "LaCo", "space_group": "P6_3/mmc", "share_of_atoms": 0.167, "formation_energy_eV_per_atom": -0.07, "structure_is_from": "our own calculations"}], "energy_above_that_mixture_meV_per_atom": 55}, "structure": {"cell": {"a": 9.458, "b": 9.85, "c": 8.438}, "sites": [["La", "4i", 0, 0.3081, 0], ["La", "4j", 0, 0.3107, 0.5], ["La", "8o", 0.1845, 0, 0.2431], ["Co", "2a", 0, 0, 0], ["Ni", "2d", 0, 0, 0.5], ["Ir", "4l", 0, 0.5, 0.2502]], "relaxed_in": "r²SCAN", "before_relaxation": {"source": "a calculated one from the Alexandria database", "space_group": "Cmmm", "cell": {"a": 9.46, "b": 9.731, "c": 8.534}, "sites": [["La", "4i", 0, 0.3035, 0], ["La", "4j", 0, 0.3061, 0.5], ["La", "8o", 0.1893, 0, 0.243], ["Co", "2a", 0, 0, 0], ["Ni", "2d", 0, 0, 0.5], ["Ir", "4l", 0, 0.5, 0.2503]]}}, "notes_on_the_results": {"notes": ["The formation energy is relative to double hcp La, ferromagnetic fcc Co (lower in r²SCAN than its usual form), ferromagnetic fcc Ni and fcc Ir.", "No lower state came from starting with parallel or opposed spins."]}, "run_times": {"relaxation_and_ground_state": ["The learned potential PET-OMat, first guess at the structure, which DFT may not use (12 atoms): 7 s on 4 vCPUs (Intel Xeon).", "Our DFT code, r²SCAN single point, 9 runs (12 atoms): from 20 s (96 k-points, light settings) to 1.7 min (32 k-points, spin-polarised) on 4 vCPUs (AMD EPYC), summing to 7.3 min.", "Our DFT code, r²SCAN single point, 5 runs: from 17 s (12 atoms, 240 k-points) to 36 s (24 atoms, 48 k-points, spin-polarised, light settings) on 16 vCPUs (AMD EPYC), summing to 2.3 min.", "Our DFT code, r²SCAN relaxation (12 atoms, 108 k-points, 7 steps): 21 s on 16 vCPUs (AMD EPYC).", "Our DFT code, r²SCAN single point with band energies (12 atoms, 108 k-points, bands at 103 k-points): 23 s on 16 vCPUs (AMD EPYC).", "Our DFT code, r²SCAN single point with density of states (12 atoms, 54 k-points, 432-point k-mesh for the density of states): 18 s on 16 vCPUs (AMD EPYC).", "Our DFT code, r²SCAN+SOC single point with density of states (12 atoms, 54 k-points, 432-point k-mesh for the density of states): 80 s on 16 vCPUs (AMD EPYC).", "Together these used 1.7 vCPU-hours."]}}